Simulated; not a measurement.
{"formula": "CsK2BSe3", "space_group": "Pmmn", "property": "orbital make-up of the electronic states", "method": {"name": "r²SCAN+rVV10, with Löwdin's projections of the states", "program": "our DFT code", "known_error": "In our tests on 61 crystals, our DFT code and VASP agreed within 0.05 eV on a centre and 1 point on a share nine times in ten, but another choice of orbitals often changes a share by 10 to 60% of itself, and typically moves a centre by 0.1 eV, or by 0.3 for an early metal's d and 0.7 for a metal's p."}, "notes": ["Our DFT code projects the states on free atoms' orbitals, made orthogonal by Löwdin's method, and our own script averages over energy, so counts and shares are approximate.", "A shell's centre is the mean energy of the middle 80% of its filled states, over all its element's atoms, and its marks are the means around their 10% and 90% points. Its count includes its share of the bonds, so a formally empty shell has one too.", "Energies are from the valence-band top, and states are counted down to −17 eV. A shell may have gaps between its marks, so its centre is a mean and needn't be a level. Weight in a distant band can pull a mark far out, and the centre too.", "The shares of the highest filled and the lowest empty state are means over any states that are degenerate with them. Those within 0.3 eV can differ, since a flatter band nearby can outweigh that state.", "The empty d shell of Cs isn't projected on, so the other atoms' shares take in part of that weight.", "These states are calculated without spin–orbit coupling, which would split Cs 5p and Se 4p.", "The remaining notes are on the crystal's structure and ground state.", "The gap in r²SCAN+rVV10 is typically 20 to 30% too narrow, by our tests."], "caution": "Some of these results are doubtful; see the notes after them.", "structure": {"origin_choice": 2, "cell": {"a": 7.699, "b": 8.194, "c": 7.698}, "sites": [["Cs", "2a", 0.25, 0.25, 0.0644], ["K", "4e", 0.25, 0.5301, 0.6114], ["B", "2b", 0.25, 0.75, 0.2035], ["Se", "2b", 0.25, 0.75, 0.9506], ["Se", "4f", 0.5292, 0.25, 0.6674]], "relaxed_in": "r²SCAN+rVV10", "starting_structure": "a calculated one, made by putting other elements into a structure from the Materials Project or the Crystallography Open Database and relaxing it with the learned potential PET-OMat"}, "values": {"filled_shells": {"Cs 5p": {"electrons_per_atom": 6.0, "centre_eV": -8.59, "lower_mark_eV": -8.7, "upper_mark_eV": -8.5}, "K 3p": {"electrons_per_atom": 6.0, "centre_eV": -13.76, "lower_mark_eV": -14.0, "upper_mark_eV": -13.5}, "B 2p": {"electrons_per_atom": 2.3, "centre_eV": null, "lower_mark_eV": null, "upper_mark_eV": -2.7}, "Se 4p": {"electrons_per_atom": 4.9, "centre_eV": -1.71, "lower_mark_eV": -4.5, "upper_mark_eV": -0.5}}, "shares_within_0.3_eV_of_the_valence_band_top_percent": {"Se 4p": 97, "the rest": 3}, "shares_within_0.3_eV_of_the_conduction_band_bottom_percent": {"B 2p": 10, "Se 4p": 5, "the rest": 85}, "shares_of_the_highest_filled_state_percent": {"Se 4p": 98, "the rest": 2}, "shares_of_the_lowest_empty_state_percent": {"Se 4p": 1, "the rest": 99}}, "ground_state": {"method": "r²SCAN+rVV10", "program": "our DFT code", "energy_above_hull_meV_per_atom": 53, "magnetic_order": "none"}, "notes_on_the_results": {"notes": ["Part of B 2p lies far down, among the s bands, which pull its lower mark down to −12.0 eV, and can pull its centre too, which comes out at −5.33 eV, so neither is given as a value.", "The highest energy at which Cs 5p holds most of the states is −8.44 eV, and the next band begins 2.45 eV above that. The highest energy at which K 3p holds most of the states is −13.59 eV, and the next band begins 0.15 eV above that.", "The rest of the states lies in shells that aren't named, such as most elements' outer s, or in no orbital, as between the atoms. At the conduction-band bottom it is so large that the named shells are a poor description. Most metals' empty p shells aren't projected on, so their neighbours' counts and shares take in part of that weight."]}, "run_times": {"this_property": ["Our DFT code, r²SCAN+rVV10 single point with density of states (14 atoms, 48 k-points, 448-point k-mesh for the density of states): 55 s on 16 vCPUs (Intel Xeon)."]}}